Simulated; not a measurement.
{"material": "Cmcm HfSi₂(010) on Pm-3m SmRh(110)", "family": "joints between two conductors", "design": {"substrate": "SmRh", "film": "HfSi2", "fit": 1}, "method": "One abrupt interface between two stoichiometric slabs in vacuum, at 0 K, with the film strained to the substrate. Indices are on the axes of each space group's standard setting. Each crystal was relaxed beforehand in r²SCAN+rVV10 in VASP. The learned potential PET-MAD ranked its faces and endings, and with D3 chose the arrangement, and but for magnetic metals and some other magnets set the film's thinning and inner displacements and each slab's far face, which DFT holds as they are. r²SCAN+rVV10 in our DFT code (PAW, 480 eV, dipole correction) relaxed up to 6 Å on each side of the interface, and the same atoms of each slab alone, for up to three pairs of endings. The values are those of the pair with the highest work of separation less the cost of its two cuts, which is the potential's less what the bare slabs gain in DFT.", "check_against_measurements": {"summary": "The works were compared with published values for 30 pairs. The 6 pairs of solid elements, whose values rest on estimated surface energies, were 0.27 J/m² off (root mean square), but the 24 of a metal on a carbide, nitride or boride, mostly measured as liquid drops and then raised by 28% (the median by which the solid metals' calculated surface energies exceed their liquids' measured surface tensions), were 1.3 J/m² too high on average, and their differences hardly beat predicting none (1.15 against 1.26 J/m²). The work functions of 41 faces, nearly all of elements, were 0.31 eV off, and 0.11 eV too low on average. Works between other compounds, and the distance, are unchecked. About a fifth of the library was added after this comparison: most of its magnets, ordered alloys and semimetals, every crystal of over 24 atoms, and those with Pr, Nd or a noble gas.", "properties": {"work of separation": {"bar": "missed, with an error in a change of 1.18 J/m², against a bar of 0.45 and 1.44 for predicting no change", "least_change_taken_as_resolved": "1.45 J/m²"}, "contact potential": {"bar": "missed, with an error in a change of 0.41 eV, against a bar of 0.30 and 0.82 for predicting no change", "least_change_taken_as_resolved": "0.45 eV"}}}, "warnings": ["The 4f electrons of Sm are held in the core, as for a trivalent atom, by pslibrary's PAW files with an added f projector that was set by agreement with VASP.", "Nothing tests how far the two crystals would react in time, or whether this interface could be grown. Other faces, endings or oxygen contents can give very different values."], "caution": "Some of these results are doubtful; see the notes after them.", "substrate": {"formula": "SmRh", "space_group": "Pm-3m", "lattice_lengths_A": [3.468, 3.468, 3.468], "face": "(110)", "cells_in_the_ending": 1, "outer_planes_before_relaxing": "SmRh, SmRh at 2.5 Å", "on_the_relaxed_bare_face": "each element's outermost atom lies at a depth of 0.0 Å for Sm and 0.3 Å for Rh", "bare_work_function_eV": 3.46}, "film": {"formula": "HfSi2", "space_group": "Cmcm", "lattice_lengths_A": [3.649, 14.542, 3.638], "face": "(010)", "cells_in_the_ending": 1, "outer_planes_before_relaxing": "Si₂, Hf at 2.1 Å, Si at 2.9 Å", "on_the_relaxed_bare_face": "each element's outermost atom lies at a depth of 0.0 Å for Si and 2.2 Å for Hf", "note": "The lattice lengths are the unstrained crystal's, and the bare levels the strained film's.", "bare_work_function_eV": 5.31}, "fit": "4 cells of HfSi₂(010) on 3 of SmRh(110), with [101] along [1-10], in 51.0 Å² and 78 atoms; the film is strained by +1.0% and −4.8% in the plane and +2.1% along its normal", "values": {"work_of_separation_J_per_m2": 3.55, "shortest_distance_across_A": 2.37, "contact_potential_eV": 1.85}, "standard_errors": {}, "definitions": {"work_of_separation_J_per_m2": "The energy to part the interface into two relaxed slabs, with the film still strained.", "shortest_distance_across_A": "The shortest distance between an atom of the substrate and one of the film.", "contact_potential_eV": "The film's work function less the substrate's, on the bare faces that join."}, "search": ["the learned potential PET-MAD, with D3's dispersion, relaxed 30 placings of 3 pairs of endings, and has a work of separation of 3.75 J/m² for this one", "SmRh ends, before relaxing and in one cell of its face, in SmRh, SmRh at 2.5 Å", "HfSi₂ ends, before relaxing and in one cell of its face, in Si₂, Hf at 2.1 Å, Si at 2.9 Å", "the potential has no spin, and was given Y in place of Sm"], "other_endings": ["in the same DFT with HfSi₂ ending in Si, Hf at 0.8 Å, Si₂ at 2.9 Å, which ranks 0.25 J/m² behind: contact potential +0.96 eV and work of separation 3.10 J/m², with a bare work function of 4.42 eV for HfSi₂ and Si–Rh nearest across (its joined cell's furthest atom, of Si, moved 1.08 Å; less sure, for the start of a reaction or of mixing)", "in the same DFT with HfSi₂ ending in Hf, Si at 0.8 Å, Si at 2.3 Å, which ranks 1.06 J/m² behind: contact potential +1.23 eV and work of separation 2.49 J/m², with a bare work function of 4.69 eV for HfSi₂ and Si–Rh nearest across (its joined cell's furthest atom, of Rh, moved 1.28 Å; less sure, for a rearranged joined cell and a rearranged bare slab)"], "bonding": "shortest distance across 2.37 Å (Si–Rh, the film's atom first); contacts within 1.17 times their covalent radii and 0.7 Å of both atoms' shortest: Si–Rh 15.7 per nm² at 2.37–2.48 Å, Si–Sm 15.7 per nm² at 2.93–3.00 Å", "structure": {"cell_A": [[0.0, 4.905, 0.0], [-10.404, 0.0, 0.0], [0.0, 0.0, 38.4]], "symbols": "Sm Rh Sm Rh Sm Rh Sm Rh Sm Rh Sm Rh Sm Rh Sm Rh Sm Rh Sm Rh Sm Rh Sm Rh Sm Rh Sm Rh Sm Rh Hf Si Si Hf Si Si Hf Si Si Hf Si Si Hf Si Si Hf Si Si Hf Si Si Hf Si Si Hf Si Si Hf Si Si Hf Si Si Hf Si Si Hf Si Si Hf Si Si Hf Si Si Hf Si Si", "substrate_atoms": 30, "positions_from_the_learned_potential_A": [[-6.93, 0.0, 7.14], [-5.2, 2.44, 7.38], [-6.93, 2.45, 9.54], [-5.2, 4.9, 9.45], [-6.94, 0.0, 11.88], [-5.2, 2.45, 11.88], [-6.92, 2.45, 14.23], [-5.21, 0.0, 14.22], [-7.0, 0.0, 16.52], [-5.19, 2.45, 17.41], [-3.47, 0.0, 7.14], [-1.73, 2.44, 7.38], [-3.46, 2.45, 9.54], [-1.73, 4.9, 9.45], [-3.47, 0.0, 11.88], [-1.73, 2.45, 11.88], [-3.5, 2.45, 14.23], [-1.74, 4.9, 14.23], [-3.41, 0.0, 16.52], [-1.64, 2.45, 16.56], [-10.4, 0.0, 7.14], [-8.67, 2.44, 7.38], [-10.4, 2.45, 9.54], [-8.67, 4.9, 9.45], [0.0, 0.0, 11.88], [-8.67, 2.45, 11.88], [-0.01, 2.45, 14.2], [-8.67, 0.0, 14.23], [-10.4, 0.0, 16.56], [-8.77, 2.45, 16.56], [-2.6, 4.9, 31.26], [-2.6, 2.45, 30.97], [-3.89, 3.67, 29.23], [-1.29, 3.68, 28.34], [-2.59, 2.45, 26.25], [-5.19, 2.45, 26.25], [-3.89, 3.68, 24.13], [-3.87, 1.22, 23.37], [-2.55, 0.02, 21.79], [-2.58, 2.46, 21.01], [-1.55, 3.67, 18.73], [-3.95, 3.71, 19.06], [-7.8, 4.9, 31.26], [-7.8, 2.45, 30.97], [-9.09, 3.67, 29.23], [-6.49, 3.68, 28.34], [-7.79, 2.45, 26.25], [-10.39, 2.45, 26.25], [-9.09, 3.68, 24.13], [-9.12, 1.22, 23.32], [-7.84, 4.89, 21.79], [-7.81, 2.45, 21.01], [-6.44, 3.7, 19.06], [-8.84, 3.67, 18.72], [-5.2, 2.45, 31.26], [-5.2, 4.9, 30.97], [-6.49, 1.22, 29.23], [-3.89, 1.22, 28.34], [-5.19, 4.9, 26.25], [-7.79, 4.9, 26.25], [-6.49, 1.23, 24.13], [-6.52, 3.68, 23.37], [-5.19, 2.45, 21.87], [-5.19, 0.0, 21.17], [-3.95, 1.21, 19.06], [-6.44, 1.21, 19.05], [-10.4, 2.45, 31.26], [-10.4, 4.9, 30.97], [-1.29, 1.22, 29.23], [-9.09, 1.22, 28.34], [-10.4, 4.9, 26.25], [-2.59, 4.9, 26.25], [-1.29, 1.23, 24.13], [-1.27, 3.68, 23.32], [-10.39, 2.45, 21.73], [-10.39, 0.0, 20.73], [-8.84, 1.24, 18.72], [-1.55, 1.24, 18.72]], "relaxed_positions_A": [[-6.93, 0.0, 7.14], [-5.2, 2.44, 7.38], [-6.93, 2.45, 9.54], [-5.2, 4.9, 9.45], [-6.94, 0.0, 11.88], [-5.2, 2.45, 11.88], [-6.91, 2.45, 14.33], [-5.2, 0.0, 14.23], [-6.95, -0.0, 16.67], [-5.18, 2.45, 17.72], [-3.47, 0.0, 7.14], [-1.73, 2.44, 7.38], [-3.46, 2.45, 9.54], [-1.73, 4.9, 9.45], [-3.47, 0.0, 11.88], [-1.73, 2.45, 11.88], [-3.51, 2.45, 14.33], [-1.73, 4.9, 14.29], [-3.45, 0.0, 16.67], [-1.62, 2.46, 16.84], [-10.4, 0.0, 7.14], [-8.67, 2.44, 7.38], [-10.4, 2.45, 9.54], [-8.67, 4.9, 9.45], [0.0, 0.0, 11.88], [-8.67, 2.45, 11.88], [-0.0, 2.45, 14.3], [-8.67, 0.0, 14.29], [-10.4, 0.0, 16.7], [-8.79, 2.45, 16.83], [-2.59, 4.91, 31.56], [-2.59, 2.45, 31.27], [-3.89, 3.68, 29.53], [-1.29, 3.68, 28.64], [-2.59, 2.45, 26.55], [-5.19, 2.45, 26.54], [-3.89, 3.68, 24.42], [-3.87, 1.23, 23.66], [-2.57, 0.01, 22.07], [-2.57, 2.46, 21.28], [-1.5, 3.67, 18.99], [-3.94, 3.7, 19.31], [-7.8, 4.91, 31.56], [-7.8, 2.45, 31.27], [-9.09, 3.68, 29.53], [-6.49, 3.68, 28.64], [-7.79, 2.45, 26.55], [-10.39, 2.45, 26.54], [-9.09, 3.68, 24.42], [-9.11, 1.23, 23.6], [-7.81, 4.9, 22.06], [-7.81, 2.45, 21.28], [-6.44, 3.71, 19.3], [-8.88, 3.68, 18.98], [-5.19, 2.45, 31.56], [-5.2, 4.91, 31.27], [-6.49, 1.23, 29.53], [-3.89, 1.23, 28.64], [-5.19, 4.91, 26.55], [-7.79, 4.91, 26.54], [-6.49, 1.23, 24.42], [-6.51, 3.68, 23.65], [-5.19, 2.45, 22.12], [-5.19, 0.0, 21.44], [-3.94, 1.2, 19.31], [-6.44, 1.21, 19.3], [-10.4, 2.45, 31.56], [-10.4, 4.91, 31.27], [-1.29, 1.23, 29.53], [-9.09, 1.23, 28.64], [-10.39, 4.91, 26.55], [-2.59, 4.91, 26.54], [-1.29, 1.23, 24.42], [-1.27, 3.68, 23.6], [-10.39, 2.45, 22.01], [-10.39, 0.0, 21.06], [-8.88, 1.23, 18.98], [-1.5, 1.23, 18.99]], "largest_force_eV_per_A": 0.036}, "notes_on_the_results": {"known_limit": "Where our DFT code holds a lanthanide's 4f shell in the core, it uses pslibrary's PAW files with an added f projector. That projector was set by agreement with VASP, so a repeat in VASP isn't wholly independent. "}, "run_times": ["structure search with the learned potential PET-MAD and D3 (78 atoms): 151 s on 16 vCPUs (AMD EPYC).", "r²SCAN+rVV10 relaxation of a slab in our DFT code, 7 runs (30 to 78 atoms): 45 to 548 s each on 16 vCPUs (Intel Xeon).", "r²SCAN+rVV10 single point of a slab in our DFT code, 7 runs (30 to 78 atoms): 33 to 474 s each on 16 vCPUs (Intel Xeon)."]}